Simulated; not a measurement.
{"material": "amorphous Ti₆₀Ta₂₁Nb₁₉ oxide", "nominal_atomic_percent": {"Nb": 5.94, "O": 68.75, "Ta": 6.56, "Ti": 18.75}, "how_its_cells_were_made": "The learned potential PET-MAD-S 1.6 cooled 6 melts of about 96 atoms (starting temperature 2600 to 3500 K) at 58 to 77 K/ps, with its pressure corrected to DFT's, to 45% of their starting temperature, and then to 300 K in a few ps. VASP, in r²SCAN+rVV10 without spin, then relaxed each glass's atoms and volume at 0 K. Springs kept the hot anions from pairing. So fast a quench leaves more disorder than a real glass has, and the composition may really crystallise or unmix.", "cell": "Number 4 of 6. One cell's values scatter about the glass's.", "atoms_in_the_cell": {"Nb": 6, "O": 66, "Ta": 6, "Ti": 18}, "structure": {"method": "A learned potential's quench, last relaxed in r²SCAN+rVV10 by our DFT code.", "cubic_cell_side_angstrom": 10.39, "positions_angstrom": {"Nb": [[6.57, 6.76, 9.52], [6.4, 0.12, 2.11], [1.46, 8.84, 10.14], [1.49, 2.79, 1.32], [10.16, 2.79, 8.17], [2.67, 0.8, 3.95]], "O": [[3.7, 2.67, 4.48], [4.98, 5.3, 4.47], [7.04, 4.65, 8.73], [5.33, 3.27, 10.2], [0.59, 0.37, 3.49], [4.69, 5.91, 9.73], [6.7, 4.59, 2.98], [4.19, 0.1, 4.79], [10.15, 9.48, 0.59], [0.15, 6.09, 4.29], [4.04, 8.27, 6.28], [2.79, 7.91, 0.76], [6.94, 0.91, 0.11], [9.7, 6.4, 6.65], [10.01, 5.42, 1.36], [2.49, 4.86, 5.21], [6.91, 7.82, 4.84], [2.96, 2.77, 10.31], [1.25, 1.77, 8.24], [4.8, 0.61, 9.19], [8.35, 9.86, 9.0], [6.48, 10.06, 3.85], [9.16, 3.41, 3.32], [7.37, 6.95, 7.87], [5.42, 6.92, 1.91], [7.96, 6.78, 0.32], [8.96, 2.01, 9.55], [0.35, 7.23, 9.72], [2.59, 9.35, 3.03], [0.79, 3.82, 6.65], [2.7, 1.59, 2.26], [3.01, 0.14, 7.33], [8.95, 8.76, 6.16], [6.36, 2.77, 5.18], [8.16, 6.53, 2.89], [7.75, 9.12, 1.45], [1.65, 1.64, 5.33], [8.53, 1.2, 4.83], [2.7, 6.65, 3.36], [6.3, 9.93, 6.86], [7.9, 3.68, 0.78], [2.05, 6.86, 6.52], [0.04, 1.66, 1.35], [8.55, 3.47, 6.82], [1.36, 9.05, 5.34], [9.65, 4.81, 8.61], [2.2, 0.14, 10.03], [4.24, 4.14, 2.11], [7.72, 5.67, 5.45], [2.8, 8.1, 8.68], [2.08, 5.11, 0.89], [0.57, 3.4, 10.01], [5.96, 8.51, 9.43], [2.12, 5.29, 8.76], [0.72, 9.29, 8.14], [9.39, 1.18, 7.15], [4.71, 7.79, 4.07], [4.85, 9.58, 1.66], [6.83, 1.8, 8.0], [3.53, 2.8, 7.45], [1.27, 3.85, 2.86], [9.31, 8.56, 3.58], [0.58, 7.6, 2.13], [4.42, 5.81, 6.93], [8.29, 0.99, 2.16], [5.73, 1.91, 2.53]], "Ta": [[7.02, 2.95, 9.62], [3.17, 1.41, 8.78], [3.66, 6.53, 5.3], [5.32, 3.31, 3.67], [0.51, 5.39, 9.95], [6.26, 6.48, 3.53]], "Ti": [[8.46, 4.59, 2.2], [7.64, 2.02, 6.26], [0.77, 8.94, 3.63], [8.77, 7.32, 5.05], [5.52, 9.28, 5.33], [3.95, 4.37, 0.42], [3.85, 8.13, 2.21], [1.24, 5.77, 2.67], [3.43, 6.39, 8.35], [9.02, 7.87, 1.68], [6.4, 10.23, 8.73], [9.46, 9.78, 7.54], [8.17, 5.38, 7.18], [2.31, 8.96, 6.96], [2.53, 3.11, 5.98], [8.92, 0.56, 0.38], [0.81, 5.57, 5.95], [9.47, 1.59, 3.4]]}}, "density": {"method": "The volume that VASP's r²SCAN+rVV10 gave after the learned potential's quench.", "known_error": "It was 4% from the measured density (root mean square) in 45 oxide glasses and dense films.", "g_per_cm3": 5.27}, "thermal_conductivity": {"method": "Calculated by the harmonic theory of Allen and Feldman, in r²SCAN+rVV10 without spin, by our plane-wave PAW DFT code. That relaxed the cell's atoms again at its volume, to 0.003 eV/Å, and found its force constants by perturbation theory, at 500 eV and Γ. They were interpolated to 4×4×4 wavevectors, with the long-ranged forces of the Born charges. A mode's diffusivity sums its couplings to the others by the heat flux, and we gave that sum's delta function a Gaussian's standard deviation of 1.3 meV, which is four spacings of the lower half of the modes. The modes have Bose–Einstein statistics, and the structure is frozen at every temperature. Anharmonicity, the long free paths of sound waves, any electrons' heat and a film's interfaces are left out.", "known_error": "It usually reads low, and it failed its check on films. For about 55 bulk oxide glasses at room temperature, it gave a median 0.8 of the measured value, and 0.65 to 1.1 for eight in ten. About a quarter of those were measured as diffusivities, which we multiplied by our own heat capacities. For 19 oxide and nitride films the median was 0.8 too, but that range was 0.5 to 1.6, and it predicted the changes between one laboratory's films no better than assuming none. In–Zn and In–Ga–Zn oxides read 0.45 to 0.75, and no oxide of Hf or Zr could be checked. Other temperatures are nearly unchecked, and the cold values can be much lower still, as Si₃N₄'s was at 100 K.", "at_300_k_w_per_m_k": 1.04, "along_x_y_and_z_at_300_k_w_per_m_k": [1.04, 1.02, 1.06], "by_temperature_w_per_m_k": {"100 K": 0.477, "150 K": 0.692, "200 K": 0.848, "250 K": 0.961, "300 K": 1.04, "400 K": 1.15, "500 K": 1.21, "600 K": 1.24}}, "dielectric_response": {"method": "Perturbation theory in r²SCAN+rVV10 by our DFT code, on a shifted 2×2×2 mesh, with the ions' part from the harmonic modes at Γ. One soft mode can dominate that part in a cell.", "known_error": "These weren't themselves checked against measurements. In 356 oxide cells both constants were a median 2% above those of a method in VASP, whose static constant erred by about 25% against measured oxides. That one was 1.6 to 1.8 times too high for five of nine films with much La or Zr, and only 0.4 to 0.6 of the four highest measured constants, those of Nb₂O₅, SrTa₂O₆, LaLuO₃ and a bismuth borate.", "electronic_dielectric_constant": 5.56, "static_dielectric_constant": 33.5, "mean_born_charges_e": {"Nb": 6.58, "O": -2.71, "Ta": 6.9, "Ti": 5.43}}, "run_times": ["r²SCAN+rVV10 relaxation, perturbation theory with a field and Allen–Feldman sums in our DFT code (96 atoms): 482 s on 16 vCPUs (AMD EPYC)."]}